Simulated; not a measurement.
{"formula": "AgSbO3", "space_group": "C2/m", "property": "band gap under pressure", "method": {"name": "r²SCAN, from cells of slightly less and more volume with the shape and atoms relaxed, at 0 K", "program": "dft", "known_error": "In our tests of r²SCAN on nine mostly stiff crystals without moments, the gap's dE/d ln V was on average 1.0 eV from the measured one and its dE/dP 7 meV per GPa, though a soft crystal's error per GPa can be many times that."}, "notes": ["The slopes leave out spin–orbit coupling, which can change them.", "The remaining notes are on the crystal's structure and ground state.", "r²SCAN puts Cu's and Ag's filled d levels too high, so such a compound's gap is typically 0.8 to 1.5 eV too narrow, and can close."], "structure": {"cell": {"a": 5.392, "b": 9.199, "c": 6.249, "beta": 114.16}, "sites": [["Ag", "4i", 0.2124, 0, 0.4089], ["Sb", "4g", 0, 0.3303, 0], ["O", "4i", 0.2931, 0, 0.8045], ["O", "8j", 0.2157, 0.3104, 0.8068]], "relaxed_in": "r²SCAN", "starting_structure": "a calculated one from the Open Quantum Materials Database"}, "values": {"gap_slope_with_pressure_meV_per_GPa": -35.7, "gap_slope_with_log_volume_eV": 3.19, "least_direct_gap_slope_with_log_volume_eV": 3.25, "hydrostatic_bulk_modulus_GPa": 89.4}, "ground_state": {"method": "r²SCAN", "program": "dft", "energy_above_hull_meV_per_atom": 10, "band_gap_eV": 0.66, "band_gap_with_spin_orbit_eV": 0.63, "magnetic_order": "none"}, "notes_on_the_results": {"notes": ["With 2% less and more volume (steps of 0.02 in ln V), and the shape and atoms relaxed, the pressure changes by +1.88 and −1.70 GPa, which is a bulk modulus of 89.4 GPa. Each 1% of volume changes a by 0.14%, b by 0.20% and c by 0.30%, and the angles too.", "The r²SCAN gap changes by −64 meV when squeezed and by +63 meV when stretched, so dE/d ln V is 3.19 eV and dE/dP is −35.7 meV per GPa.", "The least direct gap changes by −65 meV when squeezed and by +65 meV when stretched, so its dE/d ln V is 3.25 eV and its dE/dP is −36.3 meV per GPa.", "The remaining notes are on the crystal's structure and ground state.", "The crystal lies 10 meV per atom above another structure of this formula, a measured one (COD 4336321) in space group Fd-3m."]}, "run_times": {"this_property": ["r²SCAN relaxation in a fixed cell, 9 runs (10 atoms, 294 k-points): from 8 s (1 step) to 18 s (5 steps) on 16 vCPUs (AMD EPYC), summing to 2.0 min.", "r²SCAN single point with band energies, 3 runs (10 atoms, 180 k-points, bands at 77 k-points): 18 s each on 4 vCPUs (AMD EPYC), summing to 54 s.", "Together these used 36 vCPU-minutes."]}}